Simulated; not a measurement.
{"formula": "TiV2O6", "space_group": "C2/m", "property": "phonon spectrum", "method": {"name": "harmonic phonons by finite displacements in r²SCAN+U", "program": "Our DFT code for the forces and phonopy 4.13 for the interpolation, with our own scripts for the force constants and sums", "known_error": "In our tests of r²SCAN, 11 of 136 crystals with a measured structure had an imaginary mode, and in 7 crystals whose lowest mode was at 20i to 73i cm⁻¹, VASP's lay within 9 cm⁻¹ of it."}, "notes": ["The force constants are from frozen waves at 14 distinct wavevectors, on a superlattice that is at least 12 Å across.", "The LO–TO splitting is from Born charges and ε∞ found by perturbation theory in our DFT code with PBEsol+U, on the crystal as relaxed in PBEsol+U, with a U of 2.4 eV on V, so the longitudinal modes and the highest frequency are less sure than the rest.", "The optical frequencies at Γ are without the shift of the longitudinal modes.", "The zone's boundary is listed only where a wave doubles the cell.", "The dispersion's lines are in the reciprocal axes of the conventional cell, and run from Γ up to the wave that doubles the primitive cell. A point with * is interpolated, which is least sure for the lowest branches, and can make a real mode imaginary. At ζ = 0 the longitudinal modes have their shift for that direction.", "A negative frequency is an imaginary one.", "Wavevectors q are in the reciprocal axes of the conventional cell.", "The remaining notes are on the crystal's structure and ground state.", "r²SCAN+U can choose the wrong magnetic order, or give one to a crystal that really has none.", "A U can give moments to a compound with one d electron that really has none, as it does the metal SrVO₃, and VO₂, whose ions really pair."], "caution": "Some of these results are doubtful; see the notes after them.", "structure": {"cell": {"a": 10.1, "b": 3.178, "c": 7.053, "beta": 93.46}, "sites": [["Ti", "2a", 0, 0, 0], ["V", "4i", 0.2683, 0, 0.682], ["O", "4i", 0.1384, 0, 0.819], ["O", "4i", 0.1728, 0, 0.4217], ["O", "4i", 0.4142, 0, 0.8699]], "relaxed_in": "r²SCAN+U (U = 1.4 eV on Ti and 1 eV on V)", "starting_structure": "a calculated one from the Alexandria database"}, "values": {"has_imaginary_modes": true, "most_imaginary_frequency_cm-1": -156, "most_imaginary_at": "q = (1, 0, 1/2)", "highest_frequency_cm-1": 1032, "optical_frequencies_at_gamma_cm-1": [-151, 101, 171, 194, 236, 266, 274, 277, 287, 312, 315, 334, 371, 390, 417, 477, 493, 525, 615, 633, 663, 683, 828, 964], "highest_longitudinal_frequency_at_gamma_cm-1": 1022, "frequencies_at_zone_boundary_cm-1": {"q = (1, 0, 1/2)": [-156, 35, 66, 97, 123, 192, 211, 211, 261, 268, 288, 299, 301, 326, 339, 364, 386, 420, 485, 491, 529, 615, 647, 682, 756, 839, 1032], "q = (1, 0, 0)": [-152, 89, 97, 123, 165, 188, 200, 203, 232, 234, 263, 316, 317, 320, 326, 382, 399, 452, 479, 519, 585, 597, 615, 682, 718, 923, 994], "q = (0, 0, 1/2)": [-147, 59, 98, 108, 118, 182, 199, 199, 208, 240, 253, 300, 315, 360, 381, 381, 385, 478, 495, 518, 580, 595, 615, 679, 683, 949, 963], "q = (1/2, 1/2, 1/2)": [-115, 114, 141, 150, 195, 202, 247, 261, 266, 294, 301, 309, 320, 344, 365, 408, 413, 460, 483, 514, 562, 563, 621, 716, 731, 834, 896], "q = (1/2, 1/2, 0)": [-108, 134, 149, 155, 199, 205, 227, 239, 252, 290, 301, 322, 328, 341, 383, 392, 425, 450, 498, 504, 556, 572, 621, 716, 731, 835, 894]}, "dispersion_cm-1": {"(ζ, 0, 0)": {"ζ = 0": [-151, 0, 0, 0, 101, 171, 194, 242, 266, 274, 277, 309, 315, 316, 371, 385, 390, 473, 493, 525, 561, 615, 643, 663, 683, 954, 964], "ζ = 1/2": [-151, 43, 65, 114, 144, 149, 198, 229, 240, 254, 274, 308, 312, 344, 354, 378, 387, 465, 489, 519, 581, 601, 615, 683, 702, 936, 987], "ζ = 1": [-152, 89, 97, 123, 165, 188, 200, 203, 232, 234, 263, 316, 317, 320, 326, 382, 399, 452, 479, 519, 585, 597, 615, 682, 718, 923, 994]}, "(0, ζ, 0)": {"ζ = 0": [0, 0, 0, 101, 135, 194, 218, 236, 266, 277, 287, 312, 315, 334, 365, 371, 390, 417, 477, 493, 525, 633, 663, 683, 771, 828, 964], "ζ = 1/2": [-108, 132, 153, 176, 182, 192, 235, 252, 253, 267, 316, 325, 333, 337, 376, 384, 438, 443, 500, 505, 563, 563, 621, 712, 738, 830, 896], "ζ = 1": [-152, 89, 97, 123, 165, 188, 200, 203, 232, 234, 263, 316, 317, 320, 326, 382, 399, 452, 479, 519, 585, 597, 615, 682, 718, 923, 994]}, "(0, 0, ζ)": {"ζ = 0": [-151, 0, 0, 0, 101, 171, 194, 236, 266, 274, 277, 292, 315, 318, 367, 371, 390, 477, 493, 525, 550, 615, 634, 663, 683, 938, 964], "ζ = 1/4*": [-149, 36, 51, 93, 118, 148, 197, 222, 253, 257, 260, 290, 310, 351, 370, 378, 388, 478, 494, 522, 560, 615, 617, 673, 683, 943, 964], "ζ = 1/2": [-147, 59, 98, 108, 118, 182, 199, 199, 208, 240, 253, 300, 315, 360, 381, 381, 385, 478, 495, 518, 580, 595, 615, 679, 683, 949, 963]}}, "density_of_states": {"bin_width_cm-1": 100, "percent_of_modes": [4, 17, 18, 22, 10, 9, 6, 6, 4, 3, 0], "percent_imaginary": 1.6}, "mean_frequency_cm-1": null, "zero_point_energy_meV_per_atom": null, "vibrational_entropy_J_per_K_mol_atoms": null, "isochoric_heat_capacity_J_per_K_mol_atoms": null}, "ground_state": {"method": "r²SCAN+U", "program": "our DFT code", "energy_above_hull_meV_per_atom": 91, "magnetic_order": "antiferromagnetic", "kind_of_order_is_decided_in_this_method": false}, "notes_on_the_results": {"notes": ["There are imaginary modes at 10 of the 14 wavevectors that were calculated. The lowest calculated mode is 156i cm⁻¹ at q = (1, 0, 1/2). It has 74% of its kinetic energy on Ti and 23% on O, and moves the atoms mostly along b. Ti moves furthest. So the crystal would distort at 0 K, unless zero-point motion prevents it. Heat can make such a structure stable, which harmonic phonons can't show.", "The sums over the modes don't count as values, since they need every mode to be real. With every imaginary mode, which is 1.6% of all, taken as a real one of the same size, the sums over the zone give a mean frequency of 394 cm⁻¹, a zero-point energy of 73.3 meV per atom, and at 298 K an entropy of 17.7 and a heat capacity of 18.3 J/(K·mol of atoms). The lowest gap in the spectrum runs from 774 to 823 cm⁻¹.", "The forces are those of its calculated antiferromagnetic order at 0 K.", "The remaining notes are on the crystal's structure and ground state.", "The magnetic order is undecided, since the lowest states are too close to rank with confidence.", "The gap depends on the order: in r²SCAN+U and on the same k-points, another state, with a net moment of 2.0 μB per formula unit, has a gap that is 0.22 eV narrower."]}, "run_times": {"this_property": ["Our DFT code, r²SCAN+U single point, 169 runs (spin-polarised): from 22 s (18 atoms, 240 k-points) to 6.5 min (72 atoms, 60 k-points) on 16 vCPUs, summing to 8.9 h.", "Our DFT code, PBEsol+U single point, 4 runs (18 atoms, spin-polarised): from 8 s (24 k-points, light settings) to 14 s (48 k-points) on 4 vCPUs (AMD EPYC), summing to 42 s.", "Our DFT code, PBEsol+U single point (18 atoms, 192 k-points, spin-polarised): 17 s on 16 vCPUs (AMD EPYC).", "Our DFT code, PBEsol+U search for the lowest filling of the orbitals, 2 runs (18 atoms, 15 k-points, spin-polarised, light settings): 4 to 9 s each on 4 vCPUs (AMD EPYC).", "Our DFT code, PBEsol+U relaxation (18 atoms, 80 k-points, spin-polarised, 7 steps): 20 s on 16 vCPUs (AMD EPYC).", "Our DFT code, PBEsol+U single point with band energies, 3 runs (18 atoms, 192 k-points, spin-polarised): from 16 s (bands at 15 k-points) to 27 s (bands at 178 k-points) on 16 vCPUs (AMD EPYC), summing to 60 s.", "Our DFT code, PBEsol+U DFPT permittivity and Born charges with their ground state (18 atoms, 120 k-points, further k-points of its own for the field's response, spin-polarised): 78 s on 16 vCPUs (AMD EPYC).", "phonopy, phonon spectrum and thermal properties from given force constants (9 atoms): 5 s on 4 vCPUs (AMD EPYC).", "phonopy, phonon density of states from given force constants (9 atoms): 4 s on 4 vCPUs (AMD EPYC).", "phonopy, phonon dispersion from given force constants (9 atoms): 5 s on 4 vCPUs (AMD EPYC).", "Together these used 143 vCPU-hours."]}}